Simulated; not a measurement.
{"formula": "PdCuP", "space_group": "F-43m", "property": "Bader charges", "method": {"name": "r²SCAN, with Bader's analysis of the density", "program": "our DFT code", "known_error": "In our tests on over 100 crystals, our DFT code's and VASP's mean charges of an element differed by 0.01 e in the median, and by about 0.3 e at most, in perchlorates, where our DFT code's match a calculation with all the electrons."}, "notes": ["A Bader charge is not an oxidation state: in a salt it's usually smaller, and in an alloy it also counts how the atoms share the space.", "Our own script averages the atoms' charges, and gives any maximum of the density on a bond between two like atoms of a non-metal or metalloid to those atoms.", "Electrons between the atoms, as in an electride, count as an atom's unless the density has a maximum there."], "values": {"mean_charges_e": {"Pd": -0.07, "Cu": 0.4, "P": -0.33}, "mean_basin_volumes_Å3": {"Pd": 16.9, "Cu": 11.7, "P": 15.0}}, "structure": {"cell": {"a": 5.583}, "sites": [["Pd", "4a", 0, 0, 0], ["Cu", "4b", 0.5, 0.5, 0.5], ["P", "4c", 0.25, 0.25, 0.25]], "relaxed_in": "r²SCAN", "starting_structure": "a calculated one from the Alexandria database"}, "ground_state": {"method": "r²SCAN", "program": "our DFT code", "energy_above_hull_meV_per_atom": 101, "magnetic_order": "none"}, "run_times": {"this_property": ["Our DFT code, r²SCAN single point with Bader charges (3 atoms, 17×17×17 k-mesh): 9 s on 4 vCPUs (AMD EPYC)."]}}